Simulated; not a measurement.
{"formula": "Cs2NaInH6", "space_group": "Fm-3m", "property": "orbital make-up of the electronic states", "method": {"name": "r²SCAN, with Löwdin's projections of the states", "program": "our DFT code", "known_error": "In our tests on 61 crystals, our DFT code and VASP agreed within 0.05 eV on a centre and 1 point on a share nine times in ten, but another choice of orbitals often changes a share by 10 to 60% of itself, and typically moves a centre by 0.1 eV, or by 0.3 for an early metal's d and 0.7 for a metal's p."}, "notes": ["Our DFT code projects the states on free atoms' orbitals, made orthogonal by Löwdin's method, and our own script averages over energy, so counts and shares are approximate.", "A shell's centre is the mean energy of the middle 80% of its filled states, over all its element's atoms, and its marks are the means around their 10% and 90% points. Its count includes its share of the bonds, so a formally empty shell has one too.", "Energies are from the valence-band top, and states are counted down to −12 eV, or −17 for Cs 5p, In 5s and In 5p. A shell may have gaps between its marks, so its centre is a mean and needn't be a level. Weight in a distant band can pull a mark far out, and the centre too.", "The shares of the highest filled and the lowest empty state are means over any states that are degenerate with them. Those within 0.3 eV can differ, since a flatter band nearby can outweigh that state.", "The empty d shell of Cs isn't projected on, so the other atoms' shares take in part of that weight.", "These states are calculated without spin–orbit coupling, which would split Cs 5p and In 5p.", "The remaining notes are on the crystal's structure and ground state.", "The gap in r²SCAN is typically 20 to 30% too narrow, by our tests."], "caution": "Some of these results are doubtful; see the notes after them.", "structure": {"cell": {"a": 8.855}, "sites": [["Cs", "8c", 0.25, 0.25, 0.25], ["Na", "4a", 0, 0, 0], ["In", "4b", 0.5, 0.5, 0.5], ["H", "24e", 0.277, 0, 0]], "relaxed_in": "r²SCAN", "starting_structure": "a calculated one from the Materials Project"}, "values": {"filled_shells": {"Cs 5p": {"electrons_per_atom": 6.0, "centre_eV": -7.94, "lower_mark_eV": -8.4, "upper_mark_eV": -6.9}, "In 5s": {"electrons_per_atom": 0.9, "centre_eV": -5.61, "lower_mark_eV": -7.8, "upper_mark_eV": -5.3}, "In 5p": {"electrons_per_atom": 2.0, "centre_eV": -2.49, "lower_mark_eV": -5.7, "upper_mark_eV": -2.1}, "H 1s": {"electrons_per_atom": 1.4, "centre_eV": -1.8, "lower_mark_eV": -5.1, "upper_mark_eV": -0.3}}, "shares_within_0.3_eV_of_the_valence_band_top_percent": {"H 1s": 94, "the rest": 6}, "shares_within_0.3_eV_of_the_conduction_band_bottom_percent": {"In 5s": 45, "H 1s": 4, "In 5p": 1, "the rest": 50}, "shares_of_the_highest_filled_state_percent": {"H 1s": 96, "the rest": 4}, "shares_of_the_lowest_empty_state_percent": {"In 5s": 46, "H 1s": 3, "the rest": 51}}, "ground_state": {"method": "r²SCAN", "program": "our DFT code", "energy_above_hull_meV_per_atom": 3, "magnetic_order": "none"}, "notes_on_the_results": {"notes": ["The highest energy at which Cs 5p holds most of the states is −7.54 eV, and the next band begins 1.35 eV above that.", "The rest of the states lies in shells that aren't named, such as most elements' outer s, or in no orbital, as between the atoms. At the conduction-band bottom it is so large that the named shells are a poor description. Most metals' empty p shells aren't projected on, so their neighbours' counts and shares take in part of that weight."]}, "run_times": {"this_property": ["Our DFT code, r²SCAN single point with density of states (10 atoms, 5×5×5 k-mesh, 11×11×11 k-mesh for the density of states): 4 s on 16 vCPUs (Intel Xeon)."]}}